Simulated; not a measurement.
{"formula": "CoSn4", "space_group": "Ccce", "property": "Mössbauer parameters", "of": {"nucleus": "119Sn"}, "method": {"name": "r²SCAN", "program": "dft", "known_error": "In our tests its isomer shifts missed 27 measured ones by 0.12 mm/s on average, and its splittings were typically a quarter off, and too large for tin(II)."}, "notes": ["The parameters are for atoms at rest. Velocities are for the γ ray of 23.87 keV. The splitting has the sign of eQVzz, for the excited level's tabulated quadrupole moment Q of −132 mb (Stone, IAEA, INDC(NDS)-0833, 2021).", "The hyperfine field rests on the calculated magnetic order, leaves out its orbital and dipolar parts, and isn't given as a value. At Sb in Pd₂MnSb it was 15% too large (Phys. Rev. C 13, OSTI 7362589).", "The isomer shift is against CaSnO₃ or SnO₂, from the density at the nucleus by a straight line that is fitted to the measured shifts of 27 sites. How well it ranks similar crystals hasn't been tested.", "Spin–orbit coupling is left out, which can move the gradients at and beside Sn. In our tests it moved some heavy elements' by next to nothing, and Bi's in Bi₂Se₃ by over half.", "The gradients are those of the magnetic state, whose order, uneven filling of the orbitals or slight distortion can give a site a gradient or an asymmetry that the structure's symmetry forbids.", "The remaining notes are on the crystal's structure and ground state.", "r²SCAN puts the magnetic metals Cr, Fe and Co too low in energy beside many of their compounds, so one that has been made can seem unstable, most of all where that element is among its competing phases. r²SCAN puts grey tin, the reference for Sn, about 0.1 eV per atom too far below white tin, the metal (against the real difference in Mehl et al., arXiv:2010.07168). So a metal's formation energy can be about 0.1 eV too high for each Sn atom, as our fit to measured intermetallics also finds, with a wide scatter. That changes its energy above the hull only where elemental Sn is a competing phase."], "caution": "The crystal's structure or ground state is in some doubt; see the notes after the results.", "values": {"sites": {"Sn": {"isomer_shift_mm_per_s": 2.23, "quadrupole_splitting_mm_per_s": -1.19, "Vzz_1e21_V_per_m2": 13.4, "asymmetry": 0.66, "Vzz_axis": "at 84° to its shortest bond (to Co)", "contact_hyperfine_field_T": null}}}, "structure": {"origin_choice": 2, "cell": {"a": 6.184, "b": 11.729, "c": 6.169}, "sites": [["Co", "4a", 0, 0.25, 0.25], ["Sn", "16i", 0.198, 0.1241, 0.5533]], "relaxed_in": "r²SCAN", "starting_structure": "a calculated one, made by putting other elements into a structure from the Materials Project or the Crystallography Open Database and relaxing it with the learned potential PET-OMat"}, "ground_state": {"method": "r²SCAN", "program": "dft", "energy_above_hull_meV_per_atom": 87, "magnetic_order": "antiferromagnetic", "kind_of_order_is_decided_in_this_method": false}, "notes_on_the_results": {"notes": ["At Sn the calculation gives a contact hyperfine field of size 0.2 T.", "By Löwdin's projections, Sn's valence shell holds 1.50 s and 2.54 p electrons, of which the p orbital along the axis of Vzz holds 0.77 electrons, and the two across it 0.88 each on average. These counts move charge from anions to cations, so they compare only between sites with like neighbours, and to about 0.03 electron. In our tests an imbalance of under 0.2 electron followed the gradient poorly. In a few test crystals an s electron was worth about +3.6 mm/s of shift, and a p electron −0.4.", "The remaining notes are on the crystal's structure and ground state.", "The magnetic order is undecided, since the lowest states are too close to rank with confidence. Only some starts reach its moments, and DFT often gives such a metal moments that the real one lacks, so this one's may not be real."]}, "run_times": {"this_property": ["r²SCAN single point with electric field gradients, 2 runs (10 atoms, spin-polarised): 2.2 min (896 k-points) and 3.6 min (1,800 k-points) on 16 vCPUs (AMD EPYC).", "r²SCAN single point (10 atoms, 448 k-points, spin-polarised): 86 s on 16 vCPUs (AMD EPYC).", "Together these used 1.9 vCPU-hours."]}}